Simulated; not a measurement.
{"formula": "CsBiF6", "space_group": "R-3", "property": "point defect", "of": {"defect": "F vacancy"}, "method": {"name": "DD-RSH-CAM supercell at one k-point, with the atoms held where r²SCAN left them after a search in PBEsol, and corrected for its size", "program": "VASP 6.6.1, with our DFT code for the band gap and the permittivities, and pydefect 0.10.1 for the correction", "known_error": "Seven anion vacancies' levels were 0.2 eV from measured ones on average."}, "notes": ["Charges from +1 to −1 were calculated, in a supercell of 48 atoms whose images lie 9.6 Å apart. There, at one mean-value k-point, away from Γ, VASP relaxed five defect structures with PBEsol, and then, with r²SCAN, the best at each charge that the defect held. A relaxation stops, often at its first step in the second functional, once it is predicted to gain under 4 meV more in the first or 8 meV in the second, and that gain is counted. One that runs out of steps may have up to 50 meV left. The size correction (after Kumagai and Oba) uses a static permittivity of 5.0 to 5.3 by axis.", "The remaining notes are on the crystal's structure and ground state.", "The gap of a halide in r²SCAN is typically 25 to 35% too narrow, by our tests."], "caution": "Some of these results are doubtful; see the notes after them.", "values": {"host_band_gap_eV": 9.07, "stable_charges": [1, 0, -1], "transition_levels": [{"charges": "+1/0", "above_valence_band_eV": 5.35, "below_conduction_band_eV": 3.72}, {"charges": "0/-1", "above_valence_band_eV": 6.77, "below_conduction_band_eV": 2.3}]}, "structure": {"cell": {"a": 7.975, "c": 8.173}, "sites": [["Cs", "3a", 0, 0, 0], ["Bi", "3b", 0, 0, 0.5], ["F", "18f", 0.0503, 0.2229, 0.6456]], "relaxed_in": "r²SCAN", "starting_structure": "a measured one from the Crystallography Open Database"}, "ground_state": {"method": "r²SCAN", "program": "our DFT code", "energy_above_hull_meV_per_atom": 0, "magnetic_order": "none"}, "notes_on_the_results": {"notes": ["VASP then ran DD-RSH-CAM on three of the defect's structures and on the perfect cell, with the atoms held. Those are the states that were stable in r²SCAN or might become so, and the hybrid hasn't tested any other charge. The valence-band top is the perfect cell's highest level, moved by r²SCAN's step from its k-point to the true top, and the gap of 9.1 eV is DD-RSH-CAM's by our DFT code. These values leave out spin–orbit coupling, which widens the ground state's gap by 0.02 eV. DD-RSH-CAM's share of exact exchange falls from 100% at short range to 45% at long range, which is the inverse of the crystal's electronic permittivity, and is half way between at 0.4 Å.", "As the Fermi level rises through the gap, the defect's charge goes from +1 to 0, then −1. (+1/0) lies 5.35 eV above the valence-band top and 3.72 eV below the conduction-band bottom. (0/−1) lies 6.77 eV above the valence-band top and 2.30 eV below the conduction-band bottom.", "Counting from the valence-band top, the study from r²SCAN's energies, in HSE06's gap of 5.4 eV, has (+1/0) at 2.91 eV; (0/−1) at 4.50 eV. That puts (+1/0) 2.49 eV and (0/−1) 0.90 eV below HSE06's conduction-band bottom.", "At a charge of +1, its nearest Bi (at first 2.01 Å away) moves about 0.35 Å outwards. At a charge of 0, with one unpaired electron and 97% of the atoms' spin on four F and one Bi, its nearest Bi (at first 2.01 Å away) moves about 0.05 Å inwards. At a charge of −1, its nearest Bi (at first 2.01 Å away) moves about 0.35 Å inwards.", "At a charge of −1, DD-RSH-CAM leaves a force of 1.5 eV/Å, net of any in the perfect cell, on an atom, so that state might gain up to some tenths of an eV by relaxing.", "In the study in r²SCAN, the last electron at a charge of −1 is bound hardly more deeply, if at all, than one that traps itself in the perfect crystal, which gains 1.08 eV with its self-interaction avoided. So it may belong or pass to the host, and that charge may not be stable. In our tests on seven alkali halides, DD-RSH-CAM's gap was within 0.45 eV of the measured one in five, and 0.8 and 1.3 eV too wide in the two fluorides. So this gap may be too wide, and levels may lie nearer one edge or both than is given."]}, "run_times": {"this_property": ["Our DFT code, r²SCAN DFPT permittivity and Born charges with their ground state (8 atoms, 81 k-points, further k-points of its own for the field's response): 9 s on 16 vCPUs (AMD EPYC).", "Our DFT code, RPA@r²SCAN dielectric matrix at one q-point with its ground state (8 atoms, 4 k-points, 626 empty bands, 150 eV screening cutoff): 9 s on 16 vCPUs (Intel Xeon).", "Our DFT code, DD-RSH-CAM single point (8 atoms, 54 k-points): 22 s on 16 vCPUs (Intel Xeon).", "Our DFT code, DD-RSH-CAM's screened stand-in single point with band energies (8 atoms, 54 k-points, bands at 1 k-point): 28 s on 16 vCPUs (Intel Xeon).", "Our DFT code, r²SCAN single point (8 atoms, 81 k-points): 3 s on 4 vCPUs (AMD EPYC 9R45).", "Our DFT code, HSE06 single point with band energies (8 atoms, 54 k-points, bands at 1 k-point): 17 s on 16 vCPUs (Intel Xeon).", "Our DFT code, r²SCAN single point with band energies (8 atoms, 128 k-points, bands at 4 k-points): 7 s on 4 vCPUs (Intel Xeon).", "Our DFT code, r²SCAN DFPT Γ-point phonons, permittivity and Born charges with their ground state (8 atoms, 81 k-points, further k-points of its own for the field's response): 14 s on 16 vCPUs (AMD EPYC).", "pydefect, finite-size charge corrections, 6 runs: 2 to 3 s each on 4 vCPUs (Intel Xeon), summing to 14 s.", "Its runs, timed or not, include those on the perfect crystal, and the semilocal search for the defect's structures."]}}